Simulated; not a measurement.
{"formula": "MgNb2O6", "space_group": "P4_2/mnm", "property": "Seebeck coefficient against doping and temperature", "of": {"carriers": "electrons"}, "method": {"name": "Boltzmann equation at a constant relaxation time, on HSE06's bands with spin–orbit coupling, as our own script fitted them to its levels and r²SCAN's", "program": "The DFT code and BoltzTraP2 26.3.1", "known_error": "In our only tests with gaps over 1 eV in r²SCAN, on three oxides and TiCoSb, whose gaps reach 2.2 eV, it fell short of all 14 measured coefficients, typically by a third. Our checks add no k-points between the lines that a note describes, so a value can occasionally be off by several times what they show, above all where many bands cross near an edge, as in a supercell."}, "notes": ["Each mass is that of one parabolic band with as many electrons and the same conductivity or Seebeck coefficient.", "The values without an axis are for grains of all orientations side by side.", "While one sign of carrier conducts, the coefficient depends on how the relaxation time changes with energy, and not on its length. The second set of values has scattering in proportion to the density of states, which in doped crystals missed measurements by more, nearly always falling short, and sometimes had the wrong sign.", "The highest power factor is sought among the dopings of 10¹⁷ to 10²¹ per cm³ that give the coefficient the carriers' own sign, and leave the Fermi level within 0.5 eV of the gap.", "Doping only moves the Fermi level in the static crystal's bands, which is crude at 10²¹ per cm³. Phonon drag and polarons are left out, and whether the crystal can be so doped or so heated isn't calculated.", "The remaining notes are on the crystal's structure and ground state.", "The gap in r²SCAN is typically 20 to 30% too narrow, by our tests."], "structure": {"cell": {"a": 4.728, "c": 9.184}, "sites": [["Mg", "2a", 0, 0, 0], ["Nb", "4e", 0, 0, 0.3322], ["O", "4f", 0.3107, 0.3107, 0], ["O", "8j", 0.298, 0.298, 0.3247]], "relaxed_in": "r²SCAN", "starting_structure": "a guess, made by putting other elements into another crystal's structure, and relaxing or resizing it with learned potentials"}, "values": {"net_doping_per_cm3": [1e+18, 1e+19, 1e+20, 1e+21], "seebeck_coefficient_microvolt_per_K": {"300 K": [-667, -469, -271, -82], "600 K": [-728, -530, -331, -136], "900 K": [-762, -564, -365, -168]}, "seebeck_coefficient_with_scattering_by_density_of_states_microvolt_per_K": {"300 K": [-662, -464, -269, -80], "600 K": [-723, -524, -326, -127], "900 K": [-751, -552, -354, -153]}, "seebeck_coefficient_by_axis_microvolt_per_K": {"a": {"300 K": [-670, -472, -275, -92], "600 K": [-742, -543, -345, -153], "900 K": [-782, -583, -385, -188]}, "c": {"300 K": [-665, -467, -269, -77], "600 K": [-719, -521, -322, -124], "900 K": [-749, -550, -352, -152]}}, "conductivity_over_relaxation_time_1e18_per_ohm_m_s": {"300 K": [0.016, 0.16, 1.6, 16], "600 K": [0.016, 0.16, 1.6, 16], "900 K": [0.016, 0.16, 1.6, 15]}, "conductivity_over_relaxation_time_by_axis_1e18_per_ohm_m_s": {"a": {"300 K": [0.0086, 0.086, 0.86, 9.0], "600 K": [0.0091, 0.091, 0.91, 9.7], "900 K": [0.0097, 0.097, 0.97, 10]}, "c": {"300 K": [0.031, 0.31, 3.1, 30], "600 K": [0.03, 0.3, 2.9, 28], "900 K": [0.028, 0.28, 2.7, 26]}}, "fermi_level_above_the_conduction_band_bottom_eV": {"300 K": [-0.14, -0.08, -0.02, 0.09], "600 K": [-0.33, -0.21, -0.08, 0.08], "900 K": [-0.53, -0.35, -0.17, 0.05]}, "conductivity_mass_in_electron_masses": {"300 K": [1.7, 1.7, 1.8, 1.8], "600 K": [1.8, 1.8, 1.8, 1.8], "900 K": [1.8, 1.8, 1.8, 1.8]}, "seebeck_mass_in_electron_masses": {"300 K": [3.8, 3.8, 3.7, 2.9], "600 K": [3.1, 3.1, 3.0, 2.7], "900 K": [2.7, 2.7, 2.6, 2.4]}, "highest_power_factor_over_relaxation_time_1e10_W_per_m_K2_s": {"300 K": 15, "600 K": 30, "900 K": 44}, "doping_at_that_power_factor_per_cm3": {"300 K": 3e+20, "600 K": 7e+20, "900 K": 1e+21}, "seebeck_coefficient_at_that_power_factor_microvolt_per_K": {"300 K": -167, "600 K": -167, "900 K": -171}, "gap_of_these_bands_eV": 3.58}, "ground_state": {"method": "r²SCAN", "program": "dft", "energy_above_hull_meV_per_atom": 36, "magnetic_order": "none"}, "notes_on_the_results": {"notes": ["The bands are r²SCAN's, corrected by a fit to HSE06's own levels at 36 k-points. Near the edges the fit misses a point that is left out of it by about 1 meV, on average.", "The bands have a gap of 3.58 eV, against a gap of 2.62 eV in r²SCAN with spin–orbit coupling.", "Within 0.3 eV of their bottom, the conduction bands have minima at a point near k = (0.21, 0, 0) (4 valleys). Here k is in the reciprocal axes of the conventional cell. Valleys with a barrier of under 15 meV between them count as one. Where two bands cross, the interpolation can make the crossing look like a valley.", "The sums count the calculated bands' states within 1.2 eV of the band edges, with BoltzTraP2's limit on the Fermi function's argument (fd._FD_XMAX) set to 60. For the second set, our script finds the mean squared velocity at each energy in bins of 0.005 meV, on up to eight randomly shifted k-meshes.", "BoltzTraP2 interpolated the bands from 277 k-points that symmetry leaves distinct, and misses further points near the edges by about 1 meV. The crystal's lattice planes lie up to 9.2 Å apart, so each k-point near a band edge was put on a line of 12 across the zone, at right angles to those planes. As a check, the sums were repeated with lines of half as many, and with a Fourier series that is smoother from one line to the next, each time with other random shifts. That changes the given tables of Seebeck coefficients and conductivities by 4% or less, with a coefficient's size taken as at least 86 μV/K and at most 500.", "The remaining notes are on the crystal's structure and ground state.", "The crystal lies 36 meV per atom above another structure of this formula, a measured one (COD 9012222) in space group Pbcn."]}, "run_times": {"this_property": ["r²SCAN+SOC single point with band energies, 4 runs (18 atoms, 75 k-points): from 9 s (bands at 6 k-points) to 33 s (bands at 88 k-points) on 16 vCPUs (AMD EPYC), summing to 66 s.", "Gaussian-process model of a hybrid's correction to the bands, 3 runs: 1 s each on 4 vCPUs (AMD EPYC), summing to 3 s.", "HSE06+SOC single point with band energies, 2 runs (18 atoms, 18 k-points, light settings): 74 s (bands at 12 k-points) and 1.7 min (bands at 18 k-points) on 16 vCPUs (AMD EPYC).", "r²SCAN+SOC single point with band energies, 2 runs (18 atoms, 75 k-points): 26 s (bands at 92 k-points) and 29 s (bands at 93 k-points) on 16 vCPUs (Intel Xeon).", "BoltzTraP2, band interpolation and Boltzmann transport, 3 runs (18 atoms, 14 bands): from 28 s (160 irreducible k-points) to 31 s (277 irreducible k-points) on 4 vCPUs (AMD EPYC), summing to 89 s.", "BoltzTraP2, band interpolation and search for valleys (18 atoms, 14 bands, 98 irreducible k-points): 3 s on 4 vCPUs (AMD EPYC).", "Together these used 86 vCPU-minutes."]}}